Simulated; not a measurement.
{"formula": "ZrB2", "space_group": "P6/mmm", "property": "the elastic constants, and the bulk, shear and Young's moduli", "method": {"name": "small strains, starting from the crystal as relaxed in LDA", "program": "our DFT code", "run_in": "LDA", "as_run": ["Our DFT code strained the relaxed crystal, in LDA."], "in_general": "The cell is strained slightly along each independent direction, its atoms are relaxed, and the elastic constants are read from the stresses, in the ground state's own method and magnetic order. The moduli are Hill's means for a dense polycrystal at 0 K. They say how a perfect crystal gives at first, and nothing of when it yields or breaks. Our DFT code, VASP or ABINIT gives the forces and stresses, and our own scripts fit the constants to them. Outside our DFT code they also relax the atoms, and they correct VASP's stress for its cutoff."}, "notes": ["Our DFT code strained the relaxed crystal, in LDA."], "structure": {"cell": {"a": 3.133, "c": 3.488}, "sites": [["Zr", "1a", 0, 0, 0], ["B", "2d", "1/3", "2/3", 0.5]], "relaxed_in": "LDA", "starting_structure": "a measured one from the Crystallography Open Database"}, "values": {"bulk_modulus_in_GPa": 262, "shear_modulus_in_GPa": 250, "Young's_modulus_in_GPa": 568}, "notes_on_the_results": {"notes": ["Elastic constants in GPa (atoms relaxed under strains of about 2%, x along a and y in the plane of a and b): C₁₁ = 605, C₁₂ = 62.0, C₁₃ = 139, C₃₃ = 470, C₄₄ = 275.", "A polycrystal, by Hill's mean: bulk modulus 262 GPa, shear modulus 250 GPa, Young's modulus 568 GPa, Poisson's ratio 0.14."]}, "run_times": {"this_calculation": ["Our DFT code, LDA relaxation in a fixed cell for the elastic constants, 2 runs (3 atoms, 11,109 k-points, 1 step): 3 s each on 4 vCPUs (AMD EPYC).", "Our DFT code, LDA relaxation in a fixed cell for the elastic constants, 2 runs (3 atoms, 11,109 k-points, 3 steps): 9 to 16 s each on 16 vCPUs.", "Together these used 7.1 vCPU-minutes."]}}